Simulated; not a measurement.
{"formula": "ErCu4Al8", "space_group": "I4/mmm", "property": "relaxed structure and formation energy", "method": {"name": "r²SCAN", "program": "our DFT code", "known_error": "On compounds of trivalent lanthanides with 4f in the core in our tests, it missed measured volumes by 1.5% and five formation enthalpies by 0.1 eV per atom on average. Its competing phases and elements may have used one too. Put on one zero, their energies agreed within 0.13 meV per atom in nine of ten, but about one magnetic run in fifty ended in another state."}, "notes": ["A learned potential took the relaxation's first steps, and DFT finished it. No distortion of lower symmetry was looked for, except any that an order of spins or orbitals brings, so the crystal may be unstable against one.", "The hull is built from a list of measured and predicted phases of these elements, in the same method. Most of those were relaxed by a learned potential and then loosely by DFT, which in a few left the potential's cell as it was.", "The states at the Fermi level are averaged over about 0.1 eV.", "A label such as Al1 counts that element's sites, in the structure's order.", "The formation energy is relative to hcp Er (taken without spin, though weak 5d moments would lower it by about 20 meV per atom), fcc Cu and fcc Al.", "Our list of phases has no other structure of this formula, so none was compared.", "Er is calculated as trivalent, with its 4f electrons held in the core, so their moment and levels are left out. Its PAW file is pslibrary's, regenerated with an added f projector that was set by agreement with VASP.", "Holding 4f in the core leaves false steps in formation energy from one lanthanide to the next. The energy above the hull mostly cancels these steps. A frozen 4f shell overstates the lanthanides' contraction. In our r²SCAN tests against measured cells, insulators' volumes were typically 2% too large with Pr or Nd and 1 to 2% too small with Dy to Tm, against 0.5% too large with Y, La or Lu."], "values": {"formation_energy_eV_per_atom": -0.337, "energy_above_hull_meV_per_atom": 0, "band_gap_eV": 0.0, "states_at_fermi_level_per_eV_per_atom": 0.25, "unenhanced_sommerfeld_coefficient_mJ_per_K2_per_mol_of_atoms": 0.6, "density_g_per_cm3": 5.48, "volume_Å3_per_atom": 14.87, "magnetic_order_without_4f_moments": "none", "dimensions_of_bonding": 3, "is_polar": false, "nearest_neighbours_Å": {"Cu–Al": 2.54, "Al–Al": 2.65, "Er–Al": 3.04}, "neighbours": {"Er": "12 Al (4 at 3.04 and 8 at 3.18 Å) and 8 Cu at 3.34 Å", "Cu": "8 Al (4 at 2.54 and 4 at 2.66 Å), 2 Cu at 2.54 Å and 2 Er at 3.34 Å [icosahedron]", "Al1": "9 Al (5 at 2.65 to 2.79 and 4 at 3.16 Å), 4 Cu at 2.66 Å and 1 Er at 3.04 Å", "Al2": "4 Cu at 2.54 Å, 6 Al (2 at 2.70, 2 at 2.78 and 2 at 2.79 Å) and 2 Er at 3.18 Å [distorted icosahedron]"}, "lowest_mixture_of_other_formulas": [{"formula": "ErCu5Al7", "space_group": "Imm2", "share_of_atoms": 0.5, "formation_energy_eV_per_atom": -0.376, "structure_is_by_analogy": true}, {"formula": "CuAl2", "space_group": "Fm-3m", "share_of_atoms": 0.346, "formation_energy_eV_per_atom": -0.211, "structure_is_from": "the Materials Project"}, {"formula": "ErAl3", "space_group": "R-3m", "share_of_atoms": 0.154, "formation_energy_eV_per_atom": -0.462, "structure_is_from": "the Materials Project"}], "energy_above_that_mixture_meV_per_atom": -5}, "structure": {"cell": {"a": 8.725, "c": 5.078}, "sites": [["Er", "2a", 0, 0, 0], ["Cu", "8f", 0.25, 0.25, 0.25], ["Al", "8i", 0.348, 0, 0], ["Al", "8j", 0.2815, 0.5, 0]], "relaxed_in": "r²SCAN", "before_relaxation": {"source": "a calculated one from the Materials Project", "space_group": "I4/mmm", "cell": {"a": 8.805, "c": 5.108}, "sites": [["Er", "2a", 0, 0, 0], ["Cu", "8f", 0.25, 0.25, 0.25], ["Al", "8i", 0.3475, 0, 0], ["Al", "8j", 0.2824, 0.5, 0]]}}, "notes_on_the_results": {"notes": ["The relaxed crystal is itself among the listed phases, one from the Materials Project, and the Materials Project or the COD lists a sample in its space group.", "No lower state came from starting with parallel spins."]}, "run_times": {"relaxation_and_ground_state": ["The learned potential PET-OMat, first guess at the structure, which DFT may not use (13 atoms): 13 s on 4 vCPUs (AMD EPYC).", "Our DFT code, r²SCAN single point, 5 runs (13 atoms): from 6 s (160 k-points, light settings) to 13 s (500 k-points) on 4 vCPUs (AMD EPYC), summing to 48 s.", "Our DFT code, r²SCAN relaxation, 2 runs (13 atoms): 10 s (180 k-points, 5 steps) and 11 s (500 k-points, 4 steps) on 16 vCPUs (AMD EPYC).", "Our DFT code, r²SCAN single point with band energies (13 atoms, 256 k-points, bands at 140 k-points): 10 s on 16 vCPUs (AMD EPYC).", "Together these used 12 vCPU-minutes."]}}